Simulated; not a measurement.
{"formula": "RbHg2Br5", "space_group": "P2_1/m", "property": "relaxed structure and formation energy", "method": {"name": "r²SCAN+rVV10", "program": "dft"}, "notes": ["The values with spin–orbit coupling rest on a further run, with no atom moved. All the others leave it out.", "The hull is built from a list of measured and predicted phases of these elements, in the same method. Most of those were relaxed by a learned potential and then loosely by DFT, which in a few left the potential's cell as it was.", "A label such as Hg1 counts that element's sites, in the structure's order.", "The formation energy is relative to bcc Rb, solid Hg and solid Br₂.", "Our list of phases has no other structure of this formula, so none was compared.", "The gap of a halide in r²SCAN+rVV10 is typically 25 to 35% too narrow, by our tests."], "structure": {"cell": {"a": 8.344, "b": 6.149, "c": 10.754, "beta": 105.02}, "sites": [["Rb", "2e", 0.0502, 0.25, 0.2585], ["Hg", "2e", 0.5393, 0.25, 0.8725], ["Hg", "2e", 0.6354, 0.25, 0.4329], ["Br", "2e", 0.2422, 0.25, 0.8651], ["Br", "2e", 0.3946, 0.25, 0.5619], ["Br", "2e", 0.465, 0.25, 0.1974], ["Br", "2e", 0.8439, 0.25, 0.9144], ["Br", "2e", 0.927, 0.25, 0.5714]], "relaxed_in": "r²SCAN+rVV10", "before_relaxation": {"source": "a calculated one from the Open Quantum Materials Database", "space_group": "P2_1/m", "cell": {"a": 8.46, "b": 6.316, "c": 11.208, "beta": 106.85}, "sites": [["Rb", "2e", 0.0324, 0.25, 0.2533], ["Hg", "2e", 0.5389, 0.25, 0.8575], ["Hg", "2e", 0.6344, 0.25, 0.4418], ["Br", "2e", 0.251, 0.25, 0.8736], ["Br", "2e", 0.3947, 0.25, 0.5612], ["Br", "2e", 0.4725, 0.25, 0.207], ["Br", "2e", 0.846, 0.25, 0.9046], ["Br", "2e", 0.9329, 0.25, 0.5753]]}}, "values": {"formation_energy_eV_per_atom": -0.911, "energy_above_hull_meV_per_atom": 15, "cohesive_energy_eV_per_atom": 2.13, "band_gap_eV": 2.26, "gap_is_direct": true, "least_direct_gap_eV": 2.26, "density_g_per_cm3": 5.52, "volume_Å3_per_atom": 33.31, "magnetic_order": "none", "formation_energy_with_spin_orbit_eV_per_atom": -0.909, "band_gap_with_spin_orbit_eV": 2.21, "least_direct_gap_with_spin_orbit_eV": 2.21, "dimensions_of_bonding": 3, "is_polar": false, "nearest_neighbours_Å": {"Hg–Br": 2.46, "Rb–Br": 3.56}, "neighbours": {"Rb": "10 Br at 3.56 to 3.94 Å", "Hg1": "5 Br (2 at 2.46, 2 at 3.16 and 1 at 3.24 Å, the nearest two 172° apart) [1 more Br at 3.70 Å]", "Hg2": "5 Br (3 at 2.50 to 2.72 and 2 at 3.09 Å)", "Br1": "1 Hg at 2.46 Å and 2 Rb at 3.94 Å", "Br2": "4 Hg (1 at 2.72, 2 at 3.09 and 1 at 3.24 Å) and 1 Rb at 3.75 Å", "Br3": "3 Hg (1 at 2.56 and 2 at 3.16 Å) and 1 Rb at 3.69 Å", "Br4 and Br5": "1 Hg at 2.46 to 2.50 Å and 3 Rb at 3.56 to 3.81 Å"}, "lowest_mixture_of_other_formulas": [{"formula": "RbHgBr3", "space_group": "Pnma", "share_of_atoms": 0.625, "formation_energy_eV_per_atom": -1.157, "structure_is_by_analogy": true}, {"formula": "HgBr2", "space_group": "Cmc2_1", "share_of_atoms": 0.375, "formation_energy_eV_per_atom": -0.542, "structure_is_from": "the Materials Project"}], "energy_above_that_mixture_meV_per_atom": 15}, "notes_on_the_results": {"notes": ["DFT reaches this structure both by itself and after a learned potential has taken the relaxation's first steps. No distortion of lower symmetry was looked for, except any that an order of spins or orbitals brings, so the crystal may be unstable against one.", "Through its 5 Br, Hg1 shares edges with 2 Hg, and corners with 3 Hg (Hg–Br–Hg 113 to 153°). Through its 5 Br, Hg2 shares edges with 4 Hg, and corners with 3 Hg (Hg–Br–Hg 113 to 170°). That count leaves out Rb.", "No moments survive from a start with parallel spins.", "The band gap is direct, at Γ."], "on_the_method": {"known_error": "On compounds with a large volume per atom in our tests, it missed measured formation enthalpies by 0.06 eV per atom and volumes by 1.7% on average. Its competing phases and elements may have used any of our builds. Put on one zero, their energies agreed within 0.13 meV per atom in nine of ten, but about one magnetic run in fifty ended in another state."}}, "run_times": {"relaxation_and_ground_state": ["The learned potential PET-MAD, first guess at the structure, which DFT may not use (16 atoms): 14 s on 4 vCPUs (AMD EPYC).", "r²SCAN+rVV10 single point, 3 runs (16 atoms): from 4 s (18 k-points, spin-polarised) to 5 s (72 k-points) on 16 vCPUs (AMD EPYC), summing to 13 s.", "r²SCAN+rVV10 single point (16 atoms, 12 k-points): 14 s on 4 vCPUs (Intel Xeon).", "r²SCAN+rVV10 relaxation, 2 runs (16 atoms): 6 s (12 k-points, 6 steps) and 8 s (18 k-points, 8 steps) on 16 vCPUs (AMD EPYC).", "r²SCAN+rVV10 single point with band energies (16 atoms, 24 k-points, bands at 60 k-points): 11 s on 16 vCPUs (AMD EPYC).", "r²SCAN+rVV10 single point with band energies (16 atoms, 24 k-points, bands at 5 k-points): 11 s on 4 vCPUs (AMD EPYC).", "r²SCAN+rVV10+SOC single point with band energies (16 atoms, 12 k-points, bands at 11 k-points): 20 s on 16 vCPUs (AMD EPYC).", "Together these used 18 vCPU-minutes."]}}